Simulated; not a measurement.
{"formula": "KI", "space_group": "Fm-3m", "property": "the optical frequencies, with the atoms that move in each", "method": {"name": "lattice dynamics at Γ, starting from the crystal as relaxed in r²SCAN+D4", "program": "our DFT code", "run_in": "r²SCAN+D4", "as_run": ["Our DFT code calculated the vibrations at Γ from displacements in r²SCAN+D4, for the relaxed crystal."], "in_general": "The harmonic frequencies at the zone centre of the primitive cell are calculated in the ground state's own method and magnetic order, for a metal or an insulator. They leave out the longitudinal shift, anharmonicity and the rest of the zone, so they can't show that a crystal is stable. Against 15 or more crystals' measurements, r²SCAN's and HSE06's highest frequency was typically 2 or 3% off, more if soft. Our DFT code gives the force constants, or VASP the forces on displaced atoms, from which our own scripts take them. The scripts impose the crystal's symmetry and the acoustic sum rule, and find the modes."}, "notes": ["Our DFT code calculated the vibrations at Γ from displacements in r²SCAN+D4, for the relaxed crystal."], "structure": {"cell": {"a": 7.054}, "sites": [["K", "4a", 0, 0, 0], ["I", "4b", 0.5, 0.5, 0.5]], "relaxed_in": "r²SCAN+D4", "starting_structure": "a measured one from the Crystallography Open Database"}, "values": {"lowest_optical_vibration_at_Γ_in_cm⁻¹": 105, "highest_vibration_at_Γ_without_the_longitudinal_shift_in_cm⁻¹": 105}, "notes_on_the_results": {"notes": ["Optical vibrations at Γ in cm⁻¹: 105 (×3). Its kinetic energy is 76% K and 24% I. In a polar crystal these are the transverse frequencies.", "Each element's frequency in cm⁻¹, if one of its atoms moved in every primitive cell, all in step, with the other atoms held, as a root mean square over sites and directions: K 91 and I 51. The root mean square of all the frequencies at Γ, with the three acoustic ones as zero, is 74 cm⁻¹."]}, "run_times": {"this_calculation": ["Our DFT code, r²SCAN+D4 finite-difference Γ-point phonons with their ground state (2 atoms, 5×5×5 k-mesh): 14 s on 4 vCPUs (Intel Xeon)."]}}